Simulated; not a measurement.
{"formula": "SrLaCuSe3", "space_group": "Pnma", "property": "electric field gradients and quadrupole couplings", "method": {"name": "r²SCAN+rVV10", "program": "dft", "known_error": "In our tests on 74 crystals, 83 quadrupole couplings of various elements lay typically 10% from the measured ones, and within 25% four times in five, though small ones can be far off."}, "notes": ["The gradients are for atoms at rest. Vzz is the tensor's principal value of largest size. A coupling is the size of eQVzz/h, for the isotope's tabulated quadrupole moment Q (Stone, IAEA, INDC(NDS)-0833, 2021). A site's number counts its element's sites in the structure's order.", "The remaining notes are on the crystal's structure and ground state.", "r²SCAN+rVV10 puts Cu's and Ag's filled d levels too high, so such a compound's gap is typically 0.6 to 1.1 eV too narrow, and can close."], "caution": "Some of these results are doubtful; see the notes after them.", "values": {"sites": {"Sr": {"Vzz_1e21_V_per_m2": -2.46, "asymmetry": 0.4, "isotope": "87Sr", "quadrupole_coupling_size_MHz": 18.1, "highest_NQR_line_MHz": 2.98}, "La": {"Vzz_1e21_V_per_m2": 6.37, "asymmetry": 0.25, "isotope": "139La", "quadrupole_coupling_size_MHz": 31.7, "highest_NQR_line_MHz": 6.75}, "Cu": {"Vzz_1e21_V_per_m2": 0.88, "asymmetry": 0.5, "Vzz_axis": "at 66° to its shortest bond (to Se)", "isotope": "63Cu", "quadrupole_coupling_size_MHz": 4.68, "highest_NQR_line_MHz": 2.43}, "Se1": {"Vzz_1e21_V_per_m2": 7.09, "asymmetry": 0.04}, "Se2": {"Vzz_1e21_V_per_m2": 3.77, "asymmetry": 0.86}, "Se3": {"Vzz_1e21_V_per_m2": -8.46, "asymmetry": 0.84}}}, "structure": {"cell": {"a": 8.546, "b": 4.159, "c": 16.811}, "sites": [["Sr", "4c", 0.2376, 0.25, 0.0341], ["La", "4c", 0.4106, 0.25, 0.787], ["Cu", "4c", 0.3758, 0.25, 0.3635], ["Se", "4c", 0.1136, 0.25, 0.4218], ["Se", "4c", 0.3166, 0.25, 0.2203], ["Se", "4c", 0.4892, 0.25, 0.607]], "relaxed_in": "r²SCAN+rVV10", "starting_structure": "a calculated one from the Materials Project"}, "ground_state": {"method": "r²SCAN+rVV10", "program": "dft", "energy_above_hull_meV_per_atom": 12, "magnetic_order": "none"}, "notes_on_the_results": {"notes": ["By Löwdin's projections, Cu's d orbitals hold 9.79 electrons, and dxy + dx²−y² − (dxz + dyz)/2 − dz² is 0.00, with z along the axis of Vzz. These counts move charge from anions to cations, so they compare only between sites with like neighbours, and to about 0.03 electron. A positive imbalance makes Vzz more positive, but uneven p orbitals, which aren't counted, often outweigh it.", "Where the asymmetry is near 1, Vzz's sign and axis say little.", "The remaining notes are on the crystal's structure and ground state.", "The crystal lies 12 meV per atom above another structure of this formula, one built by analogy with a form of SrLaCuS₃, in space group Pnma too but with its atoms arranged differently."]}, "run_times": {"this_property": ["r²SCAN+rVV10 single point with electric field gradients (24 atoms, 80 k-points): 41 s on 16 vCPUs (Intel Xeon).", "r²SCAN+rVV10 single point (24 atoms, 80 k-points): 74 s on 16 vCPUs (Intel Xeon).", "Together these used 31 vCPU-minutes."]}}